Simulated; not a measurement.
{"material": "amorphous Si₃₈H₃₅N₂₇ at 2.098 g/cm³", "nominal_atomic_percent": {"H": 35.0, "N": 27.0, "Si": 38.0}, "how_its_cells_were_made": "Learned potentials (NEPs) cooled 6 melts of about 132 atoms (starting temperature 3200 to 3600 K) at 7.6 to 29 K/ps, at the stated density. Of several coolings of each, the amorphous one of lowest energy was annealed by the learned potential PET-MAD. The amorphous ones were 1 from NEP89 and 5 from the NEP fitted to PBEsol. VASP, in r²SCAN+rVV10 without spin, then relaxed each glass's atoms at 0 K. Springs hindered gas molecules from forming while it was hot. The density is an input. So fast a quench leaves far more dangling bonds than a real film has, and the composition may really crystallise or unmix.", "cell": "Number 2 of 6. One cell's values scatter about the glass's.", "atoms_in_the_cell": {"H": 45, "N": 35, "Si": 49}, "structure": {"method": "A learned potential's quench, last relaxed in r²SCAN+rVV10 by our DFT code.", "cubic_cell_side_angstrom": 11.48, "positions_angstrom": {"H": [[8.67, 4.68, 7.3], [4.72, 1.53, 3.15], [9.9, 9.86, 1.16], [6.41, 0.94, 4.91], [1.01, 0.25, 8.27], [8.22, 5.04, 9.5], [1.57, 5.56, 4.92], [1.19, 6.87, 8.04], [10.47, 4.84, 8.46], [6.83, 3.35, 1.26], [4.45, 3.14, 1.45], [7.01, 5.29, 0.92], [4.91, 2.77, 5.65], [4.27, 0.21, 5.11], [9.13, 7.8, 11.01], [3.01, 7.95, 1.58], [2.66, 1.25, 6.25], [4.59, 11.08, 7.16], [0.68, 4.99, 6.92], [6.12, 10.06, 5.78], [7.8, 9.77, 0.32], [2.15, 9.32, 3.4], [3.91, 4.36, 11.06], [5.71, 1.64, 1.01], [3.47, 10.08, 1.0], [1.78, 6.92, 3.39], [4.19, 10.67, 2.95], [10.19, 8.42, 5.56], [11.45, 9.92, 10.61], [0.53, 6.44, 10.2], [2.06, 8.8, 11.12], [5.41, 8.99, 3.79], [2.95, 9.79, 5.61], [9.8, 6.99, 8.83], [7.59, 3.61, 11.25], [0.79, 9.24, 8.06], [9.67, 9.34, 9.25], [3.18, 7.4, 5.25], [5.85, 7.36, 4.84], [1.87, 0.01, 10.56], [3.06, 0.74, 1.37], [4.64, 8.55, 6.76], [9.33, 0.35, 1.57], [3.39, 4.18, 5.71], [5.89, 5.43, 10.54]], "N": [[11.43, 2.58, 7.78], [5.63, 5.25, 6.18], [9.84, 0.25, 8.08], [1.81, 5.24, 0.77], [6.19, 7.63, 0.23], [2.18, 0.84, 3.66], [9.86, 2.88, 1.13], [10.89, 1.01, 10.7], [5.82, 4.0, 3.52], [7.5, 3.19, 5.48], [4.31, 9.64, 10.08], [4.54, 5.73, 1.64], [6.93, 6.98, 2.8], [0.34, 8.41, 1.82], [10.59, 5.81, 0.89], [11.46, 3.82, 10.58], [7.93, 9.03, 4.42], [5.32, 11.16, 7.86], [0.01, 4.27, 2.85], [0.18, 0.51, 5.81], [8.62, 4.71, 2.72], [8.09, 5.91, 5.13], [8.93, 0.55, 5.38], [1.1, 3.03, 5.13], [10.23, 3.86, 5.42], [7.96, 2.02, 3.1], [0.66, 11.18, 1.38], [10.64, 1.61, 3.51], [1.17, 2.42, 1.23], [9.67, 7.35, 3.16], [3.78, 6.9, 10.6], [10.51, 10.22, 3.68], [7.06, 7.85, 6.95], [9.22, 2.67, 9.42], [2.82, 4.03, 3.11]], "Si": [[10.71, 7.16, 1.87], [1.53, 3.99, 1.96], [7.26, 3.53, 2.63], [3.08, 8.41, 10.11], [9.4, 1.64, 2.25], [6.61, 6.6, 5.82], [5.88, 3.81, 5.27], [8.64, 4.42, 5.85], [2.91, 4.21, 8.68], [4.96, 4.95, 7.84], [11.09, 3.17, 4.11], [1.61, 1.28, 5.22], [11.36, 0.84, 7.52], [1.85, 8.2, 8.11], [2.33, 4.31, 4.73], [9.01, 8.04, 9.54], [6.83, 8.04, 8.67], [6.59, 0.9, 7.88], [1.73, 0.94, 1.96], [6.16, 6.37, 1.39], [6.52, 9.23, 0.87], [0.51, 11.21, 11.08], [3.99, 2.26, 9.42], [10.04, 4.43, 1.84], [5.54, 6.84, 10.21], [0.1, 3.71, 6.52], [3.48, 5.6, 0.22], [8.29, 6.23, 3.47], [7.39, 9.37, 6.08], [4.45, 4.21, 2.46], [7.71, 1.62, 4.77], [5.71, 10.04, 9.09], [8.48, 11.36, 6.98], [6.72, 8.68, 3.17], [9.39, 0.96, 9.66], [10.66, 3.51, 9.07], [5.95, 3.02, 8.53], [3.25, 8.48, 6.27], [9.62, 8.79, 4.24], [11.24, 2.46, 0.14], [4.64, 10.44, 0.15], [10.43, 0.27, 4.61], [3.92, 0.43, 3.7], [7.14, 0.24, 10.06], [7.79, 3.63, 9.79], [11.09, 10.01, 2.04], [1.93, 8.13, 2.56], [0.44, 5.36, 11.18], [5.22, 1.17, 11.17]]}}, "density": {"method": "It's an input.", "g_per_cm3": 2.1}, "pressure": {"method": "The static pressure at that density, in r²SCAN+rVV10 by our DFT code.", "known_error": "It was within 1.5 GPa of VASP's in 19 films. It depends on the quench, and isn't a prediction of a deposited film's stress.", "gpa": 0.3}, "thermal_conductivity": {"method": "Calculated by the harmonic theory of Allen and Feldman, in r²SCAN+rVV10 without spin, by our plane-wave PAW DFT code. That relaxed the cell's atoms again at its volume, to 0.003 eV/Å, and found its force constants by perturbation theory, at 500 eV and the k-point (¼, ¼, ¼). They were interpolated to 4×4×4 wavevectors, with the long-ranged forces of the Born charges. A mode's diffusivity sums its couplings to the others by the heat flux, and we gave that sum's delta function a Gaussian's standard deviation of 1.6 meV, which is four spacings of the lower half of the modes. The modes have Bose–Einstein statistics, and the structure is frozen at every temperature. Anharmonicity, the long free paths of sound waves, any electrons' heat and a film's interfaces are left out.", "known_error": "It failed its check, and can read far too low. For 17 films of silicon nitride, silicon and carbon at room temperature, it gave a median 0.7 of the measured value, and 0.4 to 1.0 for eight in ten. It told them apart no better than one constant does. Hydrogenated silicon came out at a third of the measured value, and a bulk diamond-like carbon at under a tenth. Three carbon films read 0.8 to 1.5 at room temperature, and 0.4 to 0.9 at 100 K.", "at_300_k_w_per_m_k": 0.619, "along_x_y_and_z_at_300_k_w_per_m_k": [0.529, 0.642, 0.685], "by_temperature_w_per_m_k": {"100 K": 0.287, "150 K": 0.407, "200 K": 0.497, "250 K": 0.565, "300 K": 0.619, "400 K": 0.694, "500 K": 0.742, "600 K": 0.773}}, "dielectric_response": {"method": "Perturbation theory in r²SCAN+rVV10 by our DFT code, on a shifted 2×2×2 mesh, with the ions' part from the harmonic modes at Γ. One soft mode can dominate that part in a cell.", "known_error": "These weren't checked against measurements, and defect levels in a quenched cell's gap can inflate them. In 16 cells the electronic constant was a median 7% above that of a method in VASP, and the static one 11%.", "electronic_dielectric_constant": 4.88, "static_dielectric_constant": 8.25, "mean_born_charges_e": {"H": -0.42, "N": -2.52, "Si": 2.19}}, "run_times": ["r²SCAN+rVV10 relaxation, perturbation theory with a field and Allen–Feldman sums in our DFT code (129 atoms): 1,419 s on 16 vCPUs (AMD EPYC)."]}